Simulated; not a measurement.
{"formula": "InGa2Ge", "space_group": "R-3m", "property": "Bader charges", "method": {"name": "r²SCAN, with Bader's analysis of the density", "program": "our DFT code", "known_error": "In our tests on over 100 crystals, our DFT code's and VASP's mean charges of an element differed by 0.01 e in the median, and by about 0.3 e at most, in perchlorates, where our DFT code's match a calculation with all the electrons."}, "notes": ["A Bader charge is not an oxidation state: in a salt it's usually smaller, and in an alloy it also counts how the atoms share the space.", "Our own script averages the atoms' charges, and gives any maximum of the density on a bond between two like atoms of a non-metal or metalloid to those atoms.", "Electrons between the atoms, as in an electride, count as an atom's unless the density has a maximum there."], "caution": "The crystal's structure or ground state is in some doubt; see the notes after the results.", "structure": {"cell": {"a": 3.898, "c": 19.579}, "sites": [["In", "3a", 0, 0, 0], ["Ga", "6c", 0, 0, 0.2348], ["Ge", "3b", 0, 0, 0.5]], "relaxed_in": "r²SCAN", "starting_structure": "a calculated one from the Alexandria database"}, "values": {"mean_charges_e": {"In": 0.27, "Ga": 0.09, "Ge": -0.45}, "mean_basin_volumes_Å3": {"In": 25.3, "Ga": 19.4, "Ge": 21.7}}, "ground_state": {"method": "r²SCAN", "program": "our DFT code", "energy_above_hull_meV_per_atom": 125, "magnetic_order": "none"}, "notes_on_the_results": {"notes": ["The remaining notes are on the crystal's structure and ground state.", "The crystal's relaxation moved far from the starting structure."]}, "run_times": {"this_property": ["Our DFT code, r²SCAN single point with Bader charges (4 atoms, 2,916 k-points): 18 s on 4 vCPUs (AMD EPYC)."]}}